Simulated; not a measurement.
{"formula": "EuBr2", "space_group": "P-3m1", "property": "effective masses", "method": {"name": "r²SCAN+rVV10 without spin–orbit coupling or phonons, as the bare bands' conductivity masses, averaged over each edge's carriers at 300 K", "program": "The DFT code and BoltzTraP2 26.3.1", "known_error": "We have no test on magnets or on bands as narrow as its holes', whose masses depend strongly on the functional, and whose real carriers often hop as small polarons."}, "notes": ["A carrier's mass is the harmonic mean over directions.", "The distance to the next band is the least at one k-point, among the states within 0.1 eV of the edge.", "A density-of-states mass is that of one band with both spins which would hold as many carriers.", "Spin–orbit coupling on its heavy atoms can change the masses markedly.", "Spin–orbit coupling splits a degenerate valence top, and can make the holes' density-of-states mass lighter.", "The moments are held in their order, which a real crystal may have lost at 300 K. Another order, even of nearly the same energy, can halve or double a heavy mass.", "Values are capped at 50 mₑ. A heavier mass is only rough, and the interpolation's noise can make it far too light.", "r²SCAN+rVV10 puts europium's filled 4f states too high, so the holes here may be theirs where a real crystal's aren't.", "The remaining notes are on the crystal's structure and ground state.", "r²SCAN can make the volume of a compound of divalent Eu 5% too small.", "Going by its formulas, the lowest mixture of competing phases holds more trivalent Eu than the crystal does. r²SCAN binds that ion too weakly, and so puts the crystal too low against that mixture, by up to about 40 meV per atom.", "r²SCAN puts europium's filled 4f states too high, so the real gap may be much wider than r²SCAN's.", "r²SCAN+rVV10 can choose the wrong magnetic order, or give one to a crystal that really has none."], "caution": "Some of these results are doubtful; see the notes after them.", "structure": {"cell": {"a": 4.444, "c": 6.197}, "sites": [["Eu", "1a", 0, 0, 0], ["Br", "2d", "1/3", "2/3", 0.2563]], "relaxed_in": "r²SCAN+rVV10", "starting_structure": "a calculated one from the Open Quantum Materials Database"}, "values": {"electron_mass_mₑ": 0.69, "electron_masses_by_direction_mₑ": {"in the ab plane": 0.56, "along c": 1.3}, "electron_density_of_states_mass_mₑ": 1.1, "effective_density_of_conduction_states_at_300_K_per_cm3": 3e+19, "conduction_bottom_at": "M", "distance_to_the_next_conduction_band_of_its_spin_eV": 1.93, "distance_to_the_conduction_bottom_of_the_other_spin_eV": 0.59, "hole_mass_mₑ": 21, "hole_masses_by_direction_mₑ": {"in the ab plane": 14, "along c": "over 50"}, "hole_density_of_states_mass_mₑ": 20, "effective_density_of_valence_states_at_300_K_per_cm3": 2.2e+21, "valence_top_at": "Γ", "distance_to_the_next_valence_band_of_its_spin_eV": 0.0, "distance_to_the_valence_top_of_the_other_spin_eV": "over 3"}, "ground_state": {"method": "r²SCAN+rVV10", "program": "dft", "energy_above_hull_meV_per_atom": 64, "magnetic_order": "ferromagnetic", "kind_of_order_is_decided_in_this_method": false}, "notes_on_the_results": {"notes": ["Holes, whose edge lies at Γ: 14.1 mₑ in the ab plane and 250 along c, with a harmonic mean of 20.6. Their density-of-states mass, that of one band with both spins which would hold as many carriers as all their valleys do, is 19.7 mₑ. Three bands of one spin meet at the edge, to within 5 meV. The other spin's edge lies about 3.51 eV lower.", "The gap of these bands, 1.06 eV, is well under HSE06's, 3.18, so their edges may be other states than the real ones, or have other shapes.", "The remaining notes are on the crystal's structure and ground state.", "The crystal lies 64 meV per atom above another structure of this formula, one from the Materials Project in space group P4/n.", "The magnetic order is undecided, since the lowest states are too close to rank with confidence.", "The gap depends on the order: in r²SCAN+rVV10 and on the same k-points, another state, with opposed spins and no net moment, has a gap that is 0.14 eV wider."]}, "run_times": {"this_property": ["r²SCAN+rVV10 single point with band energies (3 atoms, 576 k-points, bands at 80 k-points, spin-polarised): 15 s on 4 vCPUs (Intel Xeon).", "r²SCAN+rVV10 single point with band energies, 4 runs (3 atoms, 576 k-points, spin-polarised): from 5 s (bands at 236 k-points) to 15 s (bands at 320 k-points) on 16 vCPUs (Intel Xeon), summing to 41 s.", "BoltzTraP2, band interpolation and Boltzmann transport (3 atoms, 8 bands, 528 irreducible k-points): 14 s on 4 vCPUs (AMD EPYC).", "Together these used 13 vCPU-minutes."]}}